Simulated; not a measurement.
{"formula": "Ag2TeS3", "space_group": "Cc", "property": "Seebeck coefficient against doping and temperature", "of": {"carriers": "electrons"}, "method": {"name": "Boltzmann equation at a constant relaxation time, on HSE06's bands with spin–orbit coupling, as our own script fitted them to its levels and r²SCAN's", "program": "The DFT code and BoltzTraP2 26.3.1"}, "notes": ["BoltzTraP2 interpolated the bands from 423 k-points that symmetry leaves distinct, and misses further points near the edges by about 1 meV.", "Each mass is that of one parabolic band with as many electrons and the same conductivity or Seebeck coefficient.", "The values without an axis are for grains of all orientations side by side. In so low a symmetry the axes are the conductivity's principal ones, which are found anew at each doping and temperature.", "While one sign of carrier conducts, the coefficient depends on how the relaxation time changes with energy, and not on its length. The second set of values has scattering in proportion to the density of states, which in doped crystals missed measurements by more, nearly always falling short, and sometimes had the wrong sign.", "The highest power factor is sought among the dopings of 10¹⁷ to 10²¹ per cm³ that give the coefficient the carriers' own sign, and leave the Fermi level within 0.5 eV of the gap.", "Doping only moves the Fermi level in the static crystal's bands, which is crude at 10²¹ per cm³. Phonon drag and polarons are left out, and whether the crystal can be so doped or so heated isn't calculated.", "The remaining notes are on the crystal's structure and ground state.", "r²SCAN puts Cu's and Ag's filled d levels too high, so such a compound's gap is typically 0.6 to 1.1 eV too narrow, and can close."], "caution": "Some of these results are doubtful; see the notes after them.", "structure": {"cell": {"a": 6.832, "b": 11.562, "c": 7.987, "beta": 115.79}, "sites": [["Ag", "4a", 0, 0.0499, 0], ["Ag", "4a", 0.004, 0.2808, 0.455], ["Te", "4a", 0.0149, 0.3954, 0.9857], ["S", "4a", 0.2308, 0.2287, 0.1007], ["S", "4a", 0.2598, 0.4601, 0.6801], ["S", "4a", 0.281, 0.128, 0.6375]], "relaxed_in": "r²SCAN", "starting_structure": "a measured one from the Crystallography Open Database"}, "values": {"net_doping_per_cm3": [1e+18, 1e+19, 1e+20, 1e+21], "seebeck_coefficient_microvolt_per_K": {"300 K": [-570, -373, -181, -53], "600 K": [-654, -456, -261, -93], "900 K": [-702, -504, -307, -123]}, "seebeck_coefficient_with_scattering_by_density_of_states_microvolt_per_K": {"300 K": [-516, -321, -140, -9], "600 K": [-598, -400, -205, -36], "900 K": [-646, -448, -251, -68]}, "seebeck_coefficient_by_axis_microvolt_per_K": {"best conducting": {"300 K": [-568, -370, -177, -43], "600 K": [-645, -446, -251, -78], "900 K": [-690, -492, -295, -110]}, "second": {"300 K": [-571, -373, -180, -60], "600 K": [-655, -457, -263, -101], "900 K": [-706, -508, -312, -129]}, "third": {"300 K": [-577, -380, -195, -62], "600 K": [-674, -476, -281, -105], "900 K": [-719, -521, -324, -134]}}, "conductivity_over_relaxation_time_1e18_per_ohm_m_s": {"300 K": [0.034, 0.34, 3.3, 24], "600 K": [0.028, 0.28, 2.8, 21], "900 K": [0.023, 0.22, 2.2, 17]}, "conductivity_over_relaxation_time_by_axis_1e18_per_ohm_m_s": {"best conducting": {"300 K": [0.048, 0.48, 4.6, 30], "600 K": [0.038, 0.38, 3.6, 25], "900 K": [0.028, 0.28, 2.7, 20]}, "second": {"300 K": [0.038, 0.37, 3.7, 27], "600 K": [0.031, 0.31, 3.0, 24], "900 K": [0.025, 0.25, 2.4, 20]}, "third": {"300 K": [0.018, 0.18, 1.7, 16], "600 K": [0.017, 0.17, 1.6, 14], "900 K": [0.014, 0.14, 1.4, 12]}}, "fermi_level_above_the_conduction_band_bottom_eV": {"300 K": [-0.1, -0.04, 0.03, 0.17], "600 K": [-0.27, -0.15, -0.03, 0.15], "900 K": [-0.46, -0.29, -0.1, 0.12]}, "conductivity_mass_in_electron_masses": {"300 K": [0.82, 0.82, 0.85, 1.2], "600 K": [0.99, 0.99, 1.0, 1.4], "900 K": [1.2, 1.3, 1.3, 1.6]}, "seebeck_mass_in_electron_masses": {"300 K": [1.8, 1.8, 1.8, 1.8], "600 K": [1.7, 1.7, 1.7, 1.6], "900 K": [1.7, 1.7, 1.7, 1.5]}, "highest_power_factor_over_relaxation_time_1e10_W_per_m_K2_s": {"300 K": 11, "600 K": 24, "900 K": 30}, "doping_at_that_power_factor_per_cm3": {"300 K": 1e+20, "600 K": 3e+20, "900 K": 5e+20}, "seebeck_coefficient_at_that_power_factor_microvolt_per_K": {"300 K": -155, "600 K": -165, "900 K": -178}, "gap_of_these_bands_eV": 2.2}, "ground_state": {"method": "r²SCAN", "program": "dft", "energy_above_hull_meV_per_atom": 0, "magnetic_order": "none"}, "notes_on_the_results": {"notes": ["The bands are r²SCAN's, corrected by a fit to HSE06's own levels at 39 k-points. Near the edges the fit misses a point that is left out of it by about 6 meV, on average.", "The bands have a gap of 2.20 eV, against a gap of 1.53 eV in r²SCAN with spin–orbit coupling.", "Within 0.3 eV of their bottom, the conduction bands have minima at Γ (one valley), at the zone-boundary point k = (0, 1, 0) (one valley, 0.01 eV higher), at a point near k = (0.72, 0, −0.35) (2 valleys, with one spin, 0.28 eV higher) and at a point near k = (0.35, 0.99, −0.23) (2 valleys, with one spin, 0.29 eV higher). Here k is in the reciprocal axes of the conventional cell. Valleys with a barrier of under 15 meV between them count as one. Where the coupling parts the spins, a valley that is named for a point may lie beside it."], "on_the_method": {"known_error": "In our only tests with gaps over 1 eV in r²SCAN, on three oxides and TiCoSb, whose gaps reach 2.2 eV, it fell short of all 14 measured coefficients, typically by a third."}}, "run_times": {"this_property": ["r²SCAN+SOC single point with band energies, 8 runs (12 atoms, 36 k-points): from 21 s (bands at 9 k-points) to 76 s (bands at 101 k-points) on 16 vCPUs (AMD EPYC), summing to 6.8 min.", "Gaussian-process model of a hybrid's correction to the bands, 3 runs: 2 to 6 s each on 4 vCPUs (AMD EPYC), summing to 11 s.", "HSE06+SOC single point with band energies, 3 runs (12 atoms, 20 k-points, light settings): from 2.9 min (bands at 12 k-points) to 4.5 min (bands at 9 k-points) on 32 vCPUs, summing to 10 min.", "BoltzTraP2, band interpolation and Boltzmann transport (12 atoms, 22 bands, 423 irreducible k-points): 8 s on 4 vCPUs (AMD EPYC).", "BoltzTraP2, band interpolation and search for valleys (12 atoms, 22 bands, 423 irreducible k-points): 6 s on 4 vCPUs (AMD EPYC).", "Together these used 7.3 vCPU-hours."]}}